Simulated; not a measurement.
{"formula": "MgAgZn3", "space_group": "P2_1/m", "property": "plasma frequency and Fermi velocity", "method": {"name": "r²SCAN", "program": "The DFT code and BoltzTraP2 26.3.1", "known_error": "In our tests on 28 metals, its plasma frequencies missed the measured ones by 13% in the median and were mostly too high, most of all in the magnets Fe and FeSn, at 1.7 and 2.6 times the measured."}, "notes": ["BoltzTraP2 interpolated the bands from 2574 irreducible k-points. The sums over the Fermi surface are at 300 K, without spin–orbit coupling. The plasma frequency is Drude's, unscreened. All electrons are taken to have one mean free path λ, which isn't calculated. Correlations that make electrons heavier are left out."], "values": {"plasma_frequency_eV": 6.26, "rms_fermi_velocity_1e5_m_per_s": 9.29, "resistivity_times_mean_free_path_1e-16_ohm_m2": 12.7, "lowest_plasma_frequency_eV": 5.29, "highest_plasma_frequency_eV": 6.82, "resistivity_times_mean_free_path_along_best_axis_1e-16_ohm_m2": 11.5, "resistivity_times_mean_free_path_along_worst_axis_1e-16_ohm_m2": 15.7}, "structure": {"cell": {"a": 5.093, "b": 5.063, "c": 6.354, "beta": 94.61}, "sites": [["Mg", "2e", 0.1159, 0.25, 0.3488], ["Ag", "2e", 0.9012, 0.25, 0.8979], ["Zn", "2e", 0.6203, 0.25, 0.5352], ["Zn", "4f", 0.3651, 0.0046, 0.8124]], "relaxed_in": "r²SCAN", "starting_structure": "a calculated one from the Alexandria database"}, "ground_state": {"method": "r²SCAN", "program": "dft", "energy_above_hull_meV_per_atom": 56, "magnetic_order": "none"}, "notes_on_the_results": {"notes": ["The plasma frequency is 6.82 eV at 11° from c, 6.57 along b and 5.29 at 11° from the normal to the bc plane, with a root mean square of 6.26. On their own k-mesh, these sums have 0.28 states per eV and atom at the Fermi level.", "The resistivity times λ is 11.5 × 10⁻¹⁶ Ω m² at 8° from c, 11.6 along b and 15.7 at 8° from the normal to the bc plane, with a harmonic mean of 12.7."]}, "run_times": {"this_property": ["r²SCAN single point with band energies, 9 runs (10 atoms, 294 k-points): from 11 s (bands at 130 k-points) to 24 s (bands at 910 k-points) on 16 vCPUs (AMD EPYC), summing to 2.5 min.", "BoltzTraP2, band interpolation and Boltzmann transport, 4 runs (10 atoms, 6 bands): from 11 s (130 irreducible k-points) to 41 s (2,574 irreducible k-points) on 4 vCPUs (AMD EPYC), summing to 78 s.", "Together these used 45 vCPU-minutes."]}}